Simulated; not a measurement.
{"formula": "Mg2ScO2(PO4)", "space_group": "C2/c", "property": "Bader charges", "method": {"name": "r²SCAN, with Bader's analysis of the density", "program": "our DFT code", "known_error": "In our tests on over 100 crystals, our DFT code's and VASP's mean charges of an element differed by 0.01 e in the median, and by about 0.3 e at most, in perchlorates, where our DFT code's match a calculation with all the electrons."}, "notes": ["A Bader charge is not an oxidation state: in a salt it's usually smaller, and in an alloy it also counts how the atoms share the space.", "Our own script averages the atoms' charges, and gives any maximum of the density on a bond between two like atoms of a non-metal or metalloid to those atoms.", "The remaining notes are on the crystal's structure and ground state.", "The gap in r²SCAN is typically 20 to 30% too narrow, by our tests."], "values": {"mean_charges_e": {"Mg": 1.76, "Sc": 2.13, "P": 3.9, "O": -1.59}, "mean_basin_volumes_Å3": {"Mg": 5.1, "Sc": 8.8, "P": 2.7, "O": 15.4}}, "structure": {"cell": {"a": 11.115, "b": 6.501, "c": 6.567, "beta": 105.45}, "sites": [["Mg", "8f", 0.2238, 0.0874, 0.1314], ["Sc", "4e", 0, 0.7736, 0.25], ["P", "4e", 0, 0.3295, 0.25], ["O", "8f", 0.0374, 0.1907, 0.0884], ["O", "8f", 0.1055, 0.4752, 0.3603], ["O", "8f", 0.1808, 0.1346, 0.8105]], "relaxed_in": "r²SCAN", "starting_structure": "a calculated one from the Alexandria database"}, "ground_state": {"method": "r²SCAN", "program": "our DFT code", "energy_above_hull_meV_per_atom": 81, "magnetic_order": "none"}, "run_times": {"this_property": ["Our DFT code, r²SCAN single point with Bader charges (20 atoms, 180 k-points): 10 s on 16 vCPUs (AMD EPYC)."]}}